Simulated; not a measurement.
{"subject": "A step of wet etching: the Si–Ge bond of SiH(GeH₃)₂–GeH₃, attacked in water by peracetic acid with HF, as an oxidant, with 3 further water molecules", "context": "The cluster is a free molecule that stands for one site of SiGe, with no lattice to hold it. The etchant is met in mixtures of HF, H₂O₂ and acetic acid. Clusters and etchants are crossed systematically, so this needn't be a workable etch, and one step's rate isn't a film's etch rate.", "cluster_smiles": "[GeH3][SiH:1]([GeH3])[GeH3:2]", "etchant_smiles": "[OH:3][O:4]C(C)=O.F", "numbered_atoms": "1 is the centre, 2 leaves it, and 3 or an atom like it attacks, and parts from 4. Protons on N, O, S and halogens are free to move, so the names are of the starting forms.", "total_charge": 0, "method": {"search": "A learned potential (OrbMol-v2), with a correction for the solvent that we fitted to DFT, searched at random for the complexes, intermediates and saddles, with protons passing directly or by way of the other molecules. It kept only paths on which the named etchant breaks the named bond, though a water may bind the centre too, and which leave the cluster's other bonds whole. So an attack by another of the molecules, on another bond or on a capping group may be faster. Most of that search ran on a quicker network that we taught to copy the potential, which then refined the lowest. All structures are closed shells, so no path by way of radicals, or of the solid's own electrons and holes, was searched.", "structures_and_vibrations": "B3LYP-D4 in PySCF, in a C-PCM continuum of water with SMD's radii (but at least 2 Å for metals), then converged the lowest candidates, followed each saddle downhill to both its ends by relaxations in short steps, and gave the vibrations, by differences of its forces. Its basis is def2-SVP on H to F, and def2-TZVP on heavier atoms without the main groups' f functions, with diffuse functions on N, chalcogens and halogens. Every structure, vibration and energy here is from DFT or beyond. ", "energies": "Final energies are single points by PySCF, in the def2-TZVPD basis with density fitting, in SMD's continuum of water at 25 °C, with SMD18's radii for Br and I and at least 2 Å for each metal. Elements past Kr have def2's scalar-relativistic core potentials, and there is no other relativity, no spin–orbit coupling and no counterpoise correction. The second continuum is C-PCM, with 1.2 times the van der Waals radii (1.32 Å for H, and at least 2.4 Å for metals) and no surface tensions. The values in a vacuum are on the same structures. There most ions with two or more negative charges don't bind their last electrons, which only the basis holds in. CCSD(T) is a composite estimate of its basis limit in a vacuum, with ωB97M-V's solvation energy added: Hartree–Fock in quadruple zeta, MP2's correlation extrapolated from triple and quadruple zeta (both by PySCF), and Psi4's DLPNO-CCSD(T) less its local MP2 in triple zeta, with its normal cut-offs, but for a tight one on pairs and looser ones on triples. The bases are jun-cc-pV(n+d)Z for H, B to F and Al to Cl, cc-pwCVnZ for the d block, and aug-cc-pwCVnZ less its highest diffuse shell for the heavier p block, with core potentials from Cu on. The d block's outer cores and the heavier p block's d shells are correlated, and other cores are frozen. On 14 small reactions of ours, the local approximation was 0.014 eV (0.6% of their mean size) from canonical CCSD(T) on average, and at most 0.04 eV (3%), and bound every complex a little too weakly.", "charges_and_bond_orders": "Charges, Wiberg's bond orders (both in intrinsic atomic orbitals) and frontier levels are ωB97M-V's in SMD. Atoms are numbered by their lines in that point's own structure, and angles are in degrees.", "free_energies": "A free energy adds to each method's energy the zero-point and thermal terms of a rigid rotor and harmonic oscillator, with Grimme's free-rotor entropy for soft modes, at 1 mol/L. Each state is the lowest arrangement that was found for it, with no symmetry number or entropy of conformers, so values are for one bond. Changes of conformer and of hydrogen bonds, the moves of protons away from an intermediate's centre or within the reactants' and products' complexes, and a metal's uptake of water are all taken to be fast.", "barriers_and_rates": "The barrier is the largest rise in free energy along the path, from the separate reactants, their complex, or any intermediate that is reached before that rise's top. B3LYP-D4, with estimated thermal terms, judges which minima off the path are so reached. But where such a minimum seemed deep enough to raise the barrier, and its way in lay within about 30 kJ/mol of that top, ωB97M-V at 25 °C settles it for all methods. Every method's barrier is along the path that is lowest by ωB97M-V, which needn't be its own lowest. Rates are Eyring's, with no tunnelling or recrossing. The continuum is that of pure water at 25 °C at every temperature, which is a rough stand-in for a hot or concentrated bath, and its own entropy is counted in the energy. Bringing molecules together costs a gas's entropy here, so a barrier from the separate reactants probably grows too fast with temperature, by roughly 15 kJ/mol in 100 K, and these rates give no reliable activation energy."}, "known_errors": "These calculations missed their check against measurements, in every method. On 31 measured rates of molecules in water, ωB97M-V's barriers are 13 kJ/mol (17%) off on average, which is over a hundredfold in rate. It orders 49 of 53 clearly different pairs of molecules' rates rightly, but its differences are about as far off as the measured ones are large. Against 19 etch rates of Si, Ge and their compounds, each taken as one site's barrier, it's 27 kJ/mol (30%) off, and orders only 16 of 21 clear pairs rightly, so it doesn't predict selectivities. Its 22 activation energies are 30 kJ/mol (51%) too low on average. No molecule tested an oxidation, fluoride's attack on Si, or any bond of Si or Ge but Si–O, and nothing tested HfO₂, ZrO₂, a low-k film or any III–V compound but AlN. For bonds of Ge, ωB97M-V rightly makes SiGe slower than Si in TMAH, but with a barrier 40 kJ/mol (46%) too high. That of Ge in H₂O₂ is 57 (83%) too high, which wrongly makes it slower than Si there, though it really etches far faster. In our oxidations by peroxides, ωB97M-V is on average 14 kJ/mol (about 12% of the barrier) above CCSD(T) at 100 highest saddles whose O–O is over 1.7 Å, by up to 49, but on average level with it at 292 shorter ones. So a barrier with a long O–O is probably too high, and its choice between two mechanisms with unlike O–O lengths is unreliable. The products' complex is the lowest oxidised form that was found, which may lie further steps beyond the last saddle. In our own tests, three new searches in place of the one, with an earlier and less thorough way of following them up, moved 102 barriers by 4 kJ/mol (6%) on average, 13 of them by over 10, and by at most 26. Converging and vibrating the structures again in a triple-zeta basis on every atom moved 21 smaller cases' barriers by 1.2 kJ/mol (1.4%) on average, and by at most 4. The forces leave out the grid's response. Adding it, on a finer grid, moved 34 structures' free energies by 0.3 kJ/mol on average (0.4% of a typical barrier), and by at most 3.", "separate_reactants": {"about": "The zero of every level is the cluster alone at 1 mol/L, and the etchant together with its waters at 1 mol/L, each in the continuum. That leaves out the coming together of C₂H₄O₃ and HF from a dilute bath, whose free energy is +7 kJ/mol by ωB97M-V at 1 mol/L, from three waters round each.", "cluster": {"centre": "Si2", "centre's_charge": 0.14, "centre's_neighbours": [{"atoms": "Si2–Ge4", "group": "GeH₃, which leaves", "length_ang": 2.39, "bond_order": 0.99, "charge": 0.24}, {"atoms": "Si2–Ge1", "group": "GeH₃", "length_ang": 2.39, "bond_order": 0.99, "charge": 0.24, "angle_from_the_leaving_atom": 110}, {"atoms": "Si2–Ge3", "group": "GeH₃", "length_ang": 2.391, "bond_order": 0.99, "charge": 0.24, "angle_from_the_leaving_atom": 110}, {"atoms": "Si2–H8", "group": "H", "length_ang": 1.49, "bond_order": 0.96, "charge": -0.1, "angle_from_the_leaving_atom": 109}], "highest_filled_eV": -9.488, "lowest_empty_eV": 1.269}, "etchant_with_its_waters": {"molecules": "C₂H₄O₃ + HF + 3 H₂O", "highest_filled_eV": -11.069}}, "mechanism": "oxidation in one step", "lowest_path_found": [{"point": "the reactants' complex", "molecules": "C₂H₄O₃ + Ge₃SiH₁₀ + HF + 3 H₂O", "free_energy_at_25_C_kJ_per_mol": {"ωB97M-V": 17.9, "PBE0-D3(BJ)": 15.6, "r²SCAN-D4": 21.2, "LC-ωPBE-D3(BJ)": 13.1, "ωB97M-V in C-PCM": 33.2}, "energy_without_thermal_terms_by_ωB97M-V_kJ_per_mol": -33.1, "centre": "Si2", "centre's_charge": 0.12, "centre's_neighbours": [{"atoms": "Si2–Ge4", "group": "GeH₃, which leaves", "length_ang": 2.389, "bond_order": 0.99, "charge": 0.25}, {"atoms": "Si2–Ge1", "group": "GeH₃", "length_ang": 2.389, "bond_order": 0.99, "charge": 0.25, "angle_from_the_leaving_atom": 111}, {"atoms": "Si2–Ge3", "group": "GeH₃", "length_ang": 2.388, "bond_order": 0.99, "charge": 0.25, "angle_from_the_leaving_atom": 111}, {"atoms": "Si2–H17", "group": "H", "length_ang": 1.482, "bond_order": 0.95, "charge": -0.11, "angle_from_the_leaving_atom": 108}], "imaginary_modes_counted_as_real_per_cm": ["25i"]}, {"point": "saddle 1", "what": "Between the two ends of its descents, Si2–O5 forms, Ge4–O5 forms, Si2–Ge4 breaks, O5–O6 breaks, H24 moves from O5 to F10 and H28 moves from O12 to O9.", "unstable_mode_per_cm": "537i", "that_mode_mostly_changes": ["O5–O6", "Ge4–O5", "Si2–O5"], "free_energy_at_25_C_kJ_per_mol": {"ωB97M-V": 121.5, "PBE0-D3(BJ)": 107.0, "r²SCAN-D4": 78.7, "LC-ωPBE-D3(BJ)": 142.5, "ωB97M-V in C-PCM": 129.9}, "energy_without_thermal_terms_by_ωB97M-V_kJ_per_mol": 69.2, "centre": "Si2", "centre's_charge": 0.47, "centre's_neighbours": [{"atoms": "Si2–Ge4", "group": "GeH₃, which leaves", "length_ang": 2.481, "bond_order": 0.77, "charge": 0.19}, {"atoms": "Si2–Ge1", "group": "GeH₃", "length_ang": 2.509, "bond_order": 0.78, "charge": 0.07, "angle_from_the_leaving_atom": 88}, {"atoms": "Si2–Ge3", "group": "GeH₃", "length_ang": 2.397, "bond_order": 0.95, "charge": 0.2, "angle_from_the_leaving_atom": 120}, {"atoms": "Si2–O5", "group": "O(O)", "length_ang": 1.847, "bond_order": 0.41, "charge": -0.51, "hydrogen_bonds_accepted": 1, "angle_from_the_leaving_atom": 76}, {"atoms": "Si2–H17", "group": "H", "length_ang": 1.492, "bond_order": 0.9, "charge": -0.15, "angle_from_the_leaving_atom": 125}], "other_changing_bonds": [{"atoms": "Ge4–O5", "length_ang": 2.712, "bond_order": 0.13}, {"atoms": "O5–O6", "length_ang": 1.64, "bond_order": 0.75}, {"atoms": "O5–H24", "length_ang": 1.449, "bond_order": 0.23}, {"atoms": "O9–H28", "length_ang": 1.556, "bond_order": 0.16}, {"atoms": "F10–H24", "length_ang": 1.004, "bond_order": 0.58}]}, {"point": "the products' complex", "molecules": "Ge₃SiH₁₀O + C₂H₄O₂ + HF + 3 H₂O", "free_energy_at_25_C_kJ_per_mol": {"ωB97M-V": -396.1, "PBE0-D3(BJ)": -377.7, "r²SCAN-D4": -379.8, "LC-ωPBE-D3(BJ)": -395.4, "ωB97M-V in C-PCM": -387.4}, "energy_without_thermal_terms_by_ωB97M-V_kJ_per_mol": -454.4, "centre": "Si2", "centre's_charge": 0.73, "centre's_neighbours": [{"atoms": "Si2–Ge4", "group": "GeH₃(O), which leaves", "length_ang": 3.158, "bond_order": 0, "charge": 0.81}, {"atoms": "Si2–Ge1", "group": "GeH₃", "length_ang": 2.396, "bond_order": 0.95, "charge": 0.19}, {"atoms": "Si2–Ge3", "group": "GeH₃", "length_ang": 2.392, "bond_order": 0.97, "charge": 0.21}, {"atoms": "Si2–O5", "group": "O(Ge)", "length_ang": 1.664, "bond_order": 0.74, "charge": -0.94, "hydrogen_bonds_accepted": 1}, {"atoms": "Si2–H17", "group": "H", "length_ang": 1.491, "bond_order": 0.91, "charge": -0.15}]}], "barrier": {"at_25_C_kJ_per_mol": {"ωB97M-V": 121.5, "PBE0-D3(BJ)": 107.0, "r²SCAN-D4": 78.7, "LC-ωPBE-D3(BJ)": 142.5, "ωB97M-V in C-PCM": 129.9}, "range_over_the_methods_kJ_per_mol": 63.8, "that_range_as_percent_of_ωB97M-V's_barrier": 52, "by_ωB97M-V_it_runs": "from the separate reactants to saddle 1", "its_parts_by_ωB97M-V_kJ_per_mol": {"energy_in_a_vacuum": 80.5, "the_continuum": -11.3, "zero_point_energy": -2.4, "thermal_enthalpy": 2.2, "minus_T_times_entropy": 52.6}, "the_same_rise_by_the_structures'_B3LYP-D4_kJ_per_mol": 109.0}, "rates": [{"celsius": 25, "barrier_by_ωB97M-V_kJ_per_mol": 121.5, "log10_of_the_rate_per_second_with_1_mol_per_L_of_etchant_with_its_parts_together": {"ωB97M-V": -8.5, "PBE0-D3(BJ)": -6.0, "r²SCAN-D4": -1.0, "LC-ωPBE-D3(BJ)": -12.2, "ωB97M-V in C-PCM": -10.0}}, {"celsius": 80, "barrier_by_ωB97M-V_kJ_per_mol": 131.6, "log10_of_the_rate_per_second_with_1_mol_per_L_of_etchant_with_its_parts_together": {"ωB97M-V": -6.6, "PBE0-D3(BJ)": -4.5, "r²SCAN-D4": -0.3, "LC-ωPBE-D3(BJ)": -9.7, "ωB97M-V in C-PCM": -7.8}}], "net_reaction": {"about": "That bond's reaction with the neutral reagent, between separate molecules in the continuum with no explicit water, each at 1 mol/L but for water, which is pure. The path's own products may differ from these, as by taking up water. Against eight measured equilibria, ωB97M-V's net reactions are 28 kJ/mol (109%) too favourable for the four in which HF replaces a borate's OH, and 6 (47%) off on average for the rest.", "smiles": "CC(=O)OO + [GeH3][SiH]([GeH3])[GeH3] >> CC(=O)O + [GeH3][O][SiH]([GeH3])[GeH3]", "free_energy_at_25_C_kJ_per_mol": {"ωB97M-V": -411.5, "PBE0-D3(BJ)": -387.6, "r²SCAN-D4": -391.7, "LC-ωPBE-D3(BJ)": -406.1, "CCSD(T)": -415.1, "ωB97M-V in C-PCM": -406.9}, "energy_without_thermal_terms_by_ωB97M-V_kJ_per_mol": -416.3}, "starts_in_the_search": 7044, "series": ["Si–GeH₃, with H or GeH₃ on the centre, in which what changes is the number of GeH₃ groups on the centre", "SiH–GeH₃, with SiH₃ or GeH₃ on the centre, in which what changes is the number of GeH₃ groups on the centre", "MH with three M′H₃ groups, one of which leaves, in which what changes is the elements M and M′", "SiH(GeH₃)₂–GeH₃ with each etchant"], "structures_ang": {"the separate cluster": ["Ge -1.909 -0.690 0.993", "Si -0.333 0.466 -0.381", "Ge 1.278 1.575 0.994", "Ge 0.770 -1.084 -1.828", "H -2.629 0.277 1.957", "H -1.181 -1.755 1.840", "H -2.979 -1.405 0.141", "H -1.051 1.481 -1.202", "H 0.602 2.580 1.951", "H 2.040 0.540 1.848", "H 2.310 2.343 0.141", "H 1.814 -0.373 -2.716", "H 1.503 -2.151 -0.988", "H -0.236 -1.806 -2.750"], "the reactants' complex": ["Ge 0.695 2.732 -1.208", "Si 0.602 0.346 -1.237", "Ge 2.792 -0.581 -1.451", "Ge -0.811 -0.422 -3.003", "O -0.665 1.030 3.156", "O -1.415 1.586 2.073", "C -2.189 0.676 1.446", "C -3.017 1.330 0.384", "O -2.200 -0.506 1.727", "F 2.175 -1.372 2.060", "O 1.836 1.273 2.441", "O -0.030 -2.278 1.924", "O -0.180 -3.619 -0.414", "H 1.547 3.236 -0.020", "H 1.339 3.263 -2.506", "H -0.712 3.349 -1.081", "H 0.028 -0.113 0.051", "H 3.363 -0.281 -2.853", "H 2.764 -2.112 -1.264", "H 3.756 0.019 -0.407", "H -2.229 0.177 -2.889", "H -0.945 -1.962 -2.972", "H -0.230 -0.028 -4.377", "H 0.289 1.167 2.839", "H -2.820 0.821 -0.571", "H -4.078 1.182 0.638", "H -2.799 2.400 0.291", "H 1.203 -1.755 1.992", "H 1.974 1.796 1.635", "H 2.065 0.346 2.204", "H -0.130 -2.751 1.054", "H -0.723 -1.582 1.933", "H -0.873 -4.298 -0.410", "H -0.381 -3.069 -1.189"], "saddle 1": ["Ge 1.801 3.135 -1.982", "Si 1.308 0.959 -0.835", "Ge 1.240 1.927 1.356", "Ge -0.776 0.815 -2.173", "O 0.588 -0.675 -0.363", "O 1.561 -1.569 0.608", "C 1.021 -1.885 1.758", "C 2.005 -2.553 2.683", "O -0.142 -1.658 2.091", "F -0.016 -2.582 -1.780", "O -2.711 1.447 0.786", "O -2.401 -1.102 1.023", "O -2.657 -2.673 -0.981", "H 1.694 3.130 -3.537", "H 0.924 4.344 -1.542", "H 3.267 3.586 -1.694", "H 2.623 0.367 -1.218", "H 1.397 0.934 2.530", "H 2.324 3.018 1.527", "H -0.118 2.648 1.567", "H -1.904 -0.200 -1.915", "H -1.383 2.231 -2.031", "H -0.315 0.644 -3.640", "H 0.253 -1.782 -1.236", "H 2.897 -2.908 2.152", "H 1.504 -3.382 3.201", "H 2.307 -1.803 3.432", "H -1.455 -1.262 1.357", "H -1.865 1.883 0.992", "H -2.948 1.774 -0.097", "H -2.518 -0.105 0.839", "H -3.216 -2.312 -1.687", "H -2.535 -1.669 0.175", "H -1.756 -2.721 -1.369"], "the products' complex": ["Ge 1.086 -1.179 -3.925", "Si 1.271 -1.188 -1.536", "Ge -0.013 -2.995 -0.636", "Ge 1.572 1.889 -0.891", "O 0.724 0.258 -0.919", "O -0.417 -0.815 2.379", "C 0.582 -0.100 2.302", "C 1.980 -0.641 2.298", "O 0.519 1.216 2.242", "F -2.458 2.855 -0.291", "O -2.878 -0.662 1.211", "O -1.843 2.341 2.301", "O -1.970 0.631 -0.951", "H 1.892 -0.027 -4.565", "H 1.605 -2.508 -4.517", "H -0.389 -1.015 -4.353", "H 2.705 -1.361 -1.167", "H 0.393 -3.359 0.805", "H -1.518 -2.663 -0.655", "H 0.210 -4.241 -1.521", "H 2.787 1.725 0.030", "H 0.515 2.857 -0.363", "H 1.979 2.171 -2.346", "H -0.988 0.491 -0.935", "H 2.425 -0.462 3.291", "H 1.973 -1.718 2.094", "H 2.595 -0.110 1.559", "H -2.093 2.615 1.389", "H -3.453 -0.041 1.683", "H -2.034 -0.663 1.722", "H -0.429 1.577 2.265", "H -1.776 3.165 2.808", "H -2.224 1.864 -0.621", "H -2.330 0.094 -0.189"]}, "run_times": ["search by a learned potential (OrbMol-v2) plus a model of solvation (34 atoms): 1,316 s on 32 vCPUs (AMD EPYC).", "convergence of saddles, with the descents to their ends, by B3LYP-D4 in C-PCM water, in PySCF (34 atoms): 2,131 s on 16 vCPUs (Intel Xeon).", "relaxation of the lowest candidates by B3LYP-D4 in C-PCM water, in PySCF, 2 runs (34 atoms): 915 to 1,593 s each on 16 vCPUs (AMD EPYC).", "vibrations by B3LYP-D4 in C-PCM water, in PySCF, 3 runs (34 atoms): 1,630 to 2,356 s each on 32 vCPUs (AMD EPYC, Intel Xeon).", "search by a learned potential (OrbMol-v2) plus a model of solvation, 3 runs (14 to 20 atoms): 77 to 1,059 s each on 16 vCPUs (AMD EPYC, Intel Xeon).", "relaxation of the lowest candidates by B3LYP-D4 in C-PCM water, in PySCF, 4 runs (8 to 20 atoms): 30 to 468 s each on 4 vCPUs (AMD EPYC).", "vibrations by B3LYP-D4 in C-PCM water, in PySCF, 3 runs (14 to 20 atoms): 179 to 291 s each on 16 vCPUs (AMD EPYC, Intel Xeon).", "search by a learned potential (OrbMol-v2) plus a model of solvation, 2 runs (8 to 9 atoms): 22 to 279 s each on 4 vCPUs (AMD EPYC).", "vibrations by B3LYP-D4 in C-PCM water, in PySCF, 2 runs (8 to 9 atoms): 50 to 58 s each on 4 vCPUs (AMD EPYC).", "relaxation of the lowest candidates by B3LYP-D4 in C-PCM water, in PySCF (15 atoms): 262 s on 8 vCPUs (AMD EPYC).", "def2-TZVPD single points in PySCF, in four functionals in SMD water, and in ωB97M-V also in C-PCM and a vacuum, 3 runs (34 atoms): 1,225 to 1,676 s each on 8 vCPUs (AMD EPYC).", "def2-TZVPD single points in PySCF, in four functionals in SMD water, and in ωB97M-V also in C-PCM and a vacuum, 5 runs (8 to 20 atoms): 44 to 372 s each on 4 vCPUs (AMD EPYC)."]}